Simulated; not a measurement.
{"formula": "Ba3Cr2O8", "space_group": "C2", "property": "vacancy", "of": {"defect": "O vacancy", "site": ["O", "4c", 0.1706, 0.4458, 0.0142], "charge": 0}, "method": {"name": "r²SCAN+U (U = 1 eV on Cr) supercell, relaxed in a fixed cell", "program": "dft", "known_error": ""}, "notes": ["It is in a ferromagnetic supercell of 78 atoms that repeats every 10.0 Å.", "With a U, the energy of elemental O has a shift that is fitted to measured formation enthalpies.", "In the compound the chemical potential of O is at most its element's, and wherever it is lower, the vacancy costs less by as much.", "Only the neutral defect was calculated, though in a crystal with a gap a charged one may cost less.", "An element's sites are numbered in the order in which the structure lists them.", "The remaining notes are on the crystal's structure and ground state.", "r²SCAN+U can choose the wrong magnetic order, or give one to a crystal that really has none.", "With a U, an order of the d orbitals can distort a crystal far more than it really does."], "caution": "Some of these results are doubtful; see the notes after them.", "values": {"formation_energy_with_its_atom_put_in_its_element_eV": 4.03, "element_as": "O₂'s fitted energy", "change_of_net_moment_muB": 2.0}, "structure": {"cell": {"a": 9.951, "b": 5.753, "c": 7.852, "beta": 114.84}, "sites": [["Ba", "2a", 0, 0, 0], ["Ba", "4c", 0.2057, 0.9774, 0.6177], ["Cr", "4c", 0.0932, 0.4773, 0.7795], ["O", "4c", 0.0115, 0.7212, 0.2986], ["O", "4c", 0.0169, 0.2391, 0.3078], ["O", "4c", 0.1706, 0.4458, 0.0142], ["O", "4c", 0.2263, 0.4838, 0.6964]], "relaxed_in": "r²SCAN+U (U = 1 eV on Cr)", "starting_structure": "a measured one from the Crystallography Open Database"}, "ground_state": {"method": "r²SCAN+U", "program": "dft", "energy_above_hull_meV_per_atom": 0, "magnetic_order": "ferromagnetic"}, "notes_on_the_results": {"notes": ["Those differ slightly, which adds to the error of any difference between the runs, and can by itself fail a check.", "Of the sites that DFT relaxed, the cheapest is O3.", "Relaxing moves the nearest atom, Cr, by 0.21 Å outwards. The only distance that shortens by 0.4 Å or more, to under 3.6 Å, is Ba–O, from 3.59 to 3.18 Å.", "The crystal's gap in r²SCAN+U is 0.56 eV, and the vacancy leaves no level deep in it, and no free electrons or holes. Its filled levels lie in the valence band or near it, so any electrons that it frees lie that low, which doesn't rule out a deep donor.", "Taken as a simple anion's, the vacancy frees two electrons. A U can hold them on single atoms, so relaxations were started with them on chosen atoms, and with none chosen. In the lowest, they go mainly to 1 Cr at 1.7 Å from the empty site. The moment within that atom's sphere is 2.0 μB, against 0.8 in the crystal. Of the three starts, two ended in that state. The start with none chosen ended with them partly on 1 Cr at 1.7 Å, 0.41 eV higher, and with a net moment of 12.0 μB in the cell against the lowest's 14.0. Other placements may be lower.", "A learned potential (PET-OMat) gave DFT its first guesses, and found no other low minimum by pushing the atoms around this vacancy. Also relaxed: O2, 0.09 eV higher (its largest move is O's 0.43 Å and its shortest new contact is Ba–O at 3.17 Å); O4, 0.09 eV higher (its largest move is O's 0.63 Å and its shortest new contact is Ba–O at 2.71 Å); O1, 0.12 eV higher (its largest move is O's 0.76 Å and its shortest new contact is Ba–O at 2.71 Å).", "The remaining notes are on the crystal's structure and ground state.", "The crystal's relaxation began in space group R-3m with 13 atoms in the primitive cell, and didn't keep that symmetry.", "In our tests on oxides of tetravalent or pentavalent Cr, so narrow a gap in r²SCAN with a U was typically a quarter of HSE06's. So it may be several times too narrow, though the only one that we could set against measurement was too wide."]}, "run_times": {"this_property": ["The learned potential PET-OMat, relaxations of a supercell with a vacancy (77 atoms, 4 defect positions): 2.9 min on 16 vCPUs (AMD EPYC).", "r²SCAN+U relaxation in a fixed cell, 12 runs (12 k-points, spin-polarised): from 3.6 min (77 atoms, 6 steps) to 21 min (77 atoms, 29 steps) on 16 vCPUs (AMD EPYC), summing to 1.8 h.", "r²SCAN+U single point (13 atoms, 72 k-points, spin-polarised): 28 s on 4 vCPUs (AMD EPYC).", "r²SCAN+U single point, 6 runs (spin-polarised): from 40 s (13 atoms, 240 k-points) to 6.1 min (78 atoms, 40 k-points) on 16 vCPUs (AMD EPYC), summing to 23 min.", "r²SCAN+U relaxation in a fixed cell, with its SCF unconverged (77 atoms, 12 k-points, spin-polarised, 2 steps): 32 min on 16 vCPUs (AMD EPYC).", "r²SCAN+U relaxation in a fixed cell (77 atoms, 12 k-points, spin-polarised, 18 steps): 4.0 h on 32 vCPUs (AMD EPYC).", "Together these used 171 vCPU-hours.", "Its runs, timed or not, include those on the perfect crystal, but not any shared ones behind its element's energy."]}}